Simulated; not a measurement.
{"formula": "VCrAlC", "space_group": "R3m", "property": "magnetic ground state among collinear orders", "method": {"name": "r²SCAN", "program": "dft", "known_error": "On metals of V to Ni other than oxides and halides in our tests, it told rightly whether a magnet has a net moment or is an antiferromagnet in 82 of 96, made strong magnets' net moments 14% too large on average, and gave moments to 13 of 22 that have no magnetic order. Its competing phases and elements may have used any of our builds. Put on one zero, their energies agreed within 0.13 meV per atom in nine of ten, but about one magnetic run in fifty ended in another state."}, "notes": ["The moments are spins alone, and a site's is that within a sphere whose radius is about 0.4 of its atom's shortest bond.", "r²SCAN puts the magnetic metals Cr, Fe and Co too low in energy beside many of their compounds, so one that has been made can seem unstable, most of all where that element is among its competing phases.", "Plain r²SCAN's moments in the antiferromagnetic metals that we tested were about right where the measured ones are large, but 1 to 2 μB too high where those are about 2 μB or less. Plain r²SCAN also gives moments, small or large, to many metals that have no magnetic order."], "caution": "Some of these results are doubtful; see the notes after them.", "structure": {"cell": {"a": 2.872, "c": 19.549}, "sites": [["V", "3a", 0, 0, 0], ["Cr", "3a", 0, 0, 0.2202], ["Al", "3a", 0, 0, 0.444], ["C", "3a", 0, 0, 0.6091]], "relaxed_in": "r²SCAN", "starting_structure": "a calculated one from the Alexandria database"}, "values": {"magnetic_order": "antiferromagnetic", "kind_of_order_is_decided_in_this_method": true, "net_moment_μB_per_formula_unit": 0.0, "site_moments_μB": {"V": [0.29, -0.29], "Cr": [1.39, -1.39], "C": [0.05, -0.05]}, "list_of_orders": [{"order": "the ground state's order (spins opposed in 2/3 of the Cr–Cr pairs at 2.86 Å, 1/3 at 4.95 Å and 1/3 at 6.64 Å)", "energy_meV_per_magnetic_atom": -54}, {"order": "spins opposed in 2/3 of the Cr–Cr pairs at 2.86 Å, 1/3 at 4.95 Å and 2/3 at 6.64 Å", "energy_meV_per_magnetic_atom": -53}, {"order": "spins opposed in 2/3 of the Cr–Cr pairs at 2.86 Å, 1/3 at 4.95 Å and half at 6.64 Å", "energy_meV_per_magnetic_atom": -52}, {"order": "spins opposed in 2/3 of the Cr–Cr pairs at 2.86 Å, 2/3 at 4.95 Å and 1/3 at 6.64 Å (1.1 μB on Cr)", "energy_meV_per_magnetic_atom": -36}, {"order": "parallel spins (0.3 μB on Cr)", "energy_meV_per_magnetic_atom": 0}]}, "ground_state": {"method": "r²SCAN", "program": "dft", "energy_above_hull_meV_per_atom": 91}, "notes_on_the_results": {"notes": ["By their coarse meshes of k-points, the list's energies can be several meV off.", "Another structure of this formula, one from the Materials Project in space group P-3m1, lies 16 meV per atom below the crystal.", "Spins are opposed in 2/3 of the Cr–Cr pairs at 2.87 Å. The spins form (110) layers 1.4 Å apart, two up and two down.", "This is the lowest state found from 14 collinear starts. The list's distances and energies, per Cr, are from rougher runs with fewer k-points, on the structure relaxed from parallel spins. With the two compared states relaxed and with the full k-points, this state lies 78 meV per Cr below parallel spins. The list leaves out further states, from −26 up.", "By our own fit to the orders' energies, the Cr–Cr pairs at 2.86 Å favour opposed spins, yet this order has 1/3 of them parallel. So a non-collinear order, which this search leaves out, is likely to be lower.", "In its magnetic order, a distortion strains the crystal by up to 0.2% and shifts atoms by up to 0.01 Å, which is averaged out in the structure that is given."]}}